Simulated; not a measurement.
{"title": "an adsorbed NbCl taking Cl from the terrace, and leaving as NbCl₂, on Nb(110) with 1 Cl on the cell's terrace", "sort": "a metal adatom's uptake of a ligand, and its desorption", "process": "chemical etching, by neutral molecules or atoms in a vacuum, with no ions, light or solvent", "equation": "*NbCl + *Cl → NbCl₂(g)", "notation": "A star marks an atom or group that is bound to the metal, and (g) one molecule in the gas. The adatom is written with every ligand that touches it, whether or not that also touches the terrace.", "surface": "Nb(110), with one Nb adatom as *NbCl, and 1 further Cl on the terrace in each cell (0.8 per nm²). A learned potential relaxed 240 arrangements, and DFT 3 of the lowest that have just those ligands on the adatom, a further Cl near it and a whole terrace. The lowest that kept those ligands and the terrace in DFT is used, and another form may be lower.", "series": [{"series": "A metal's adatom takes a ligand from the terrace and desorbs (the element that it takes: Cl; the atoms of that element that it already has: 1; its other ligands, which are O atoms: 0; the atoms of that element on the cell's terrace: 1)", "what_changes": "the metal and its face", "here": "Nb on Nb(110)"}, {"series": "A metal's adatom takes a ligand from the terrace and desorbs (the metal and its face: Nb on Nb(110); the atoms of that element that it already has: 1; its other ligands, which are O atoms: 0; the atoms of that element on the cell's terrace: 1)", "what_changes": "the element that it takes", "here": "Cl"}, {"series": "A metal's adatom takes a ligand from the terrace and desorbs (the metal and its face: Nb on Nb(110); the element that it takes: Cl; its other ligands, which are O atoms: 0; the atoms of that element on the cell's terrace: 1)", "what_changes": "the atoms of that element that it already has", "here": 1}, {"series": "A metal's adatom takes a ligand from the terrace and desorbs (the metal and its face: Nb on Nb(110); the element that it takes: Cl; the atoms of that element that it already has: 1; the atoms of that element on the cell's terrace: 1)", "what_changes": "its other ligands, which are O atoms", "here": 0}, {"series": "A metal's adatom takes a ligand from the terrace and desorbs (the metal and its face: Nb on Nb(110); the element that it takes: Cl; the atoms of that element that it already has: 1; its other ligands, which are O atoms: 0)", "what_changes": "the atoms of that element on the cell's terrace", "here": 1}], "method": {"slab": "The slab was cut from the bulk crystal, with 4 atomic layers. The lowest 2 are held at the bulk's places. For this record DFT relaxed all but the 32 held atoms of the slab's 67 (Nb₆₅Cl₂), in a periodic cell of 11.41 by 11.41 Å at 109° (1.23 nm²) that is 22.5 Å high.", "dft": "Plane-wave PAW DFT, with a cutoff of 510 eV (around which the plane waves fade out), a 3×3 mesh of k-points centred on Γ, Gaussian smearing of 0.2 eV and a dipole correction. Each gas is one molecule in a box, at the same cutoff. Structures were converged on r²SCAN+rVV10's own forces, to 0.03 eV/Å unless a doubt says otherwise, by our optimiser, in which a learned potential only chooses the next point. Each energy is then a single point with a search for lower electronic states, magnetic ones included. The values in rev-vdW-DF2 and RPBE are such single points on r²SCAN+rVV10's structures, and not those methods' own minima or saddles. RPBE has no dispersion term, so can put a state that dispersion binds, as it does a large adsorbed molecule, far too high.", "search": "Paths were searched with the potential PET-MAD (PET-MAD-S 1.6, learned from r²SCAN without spin), with D3(BJ) added. From 2 choices of reacting atoms it relaxed 95 poses with the bonds half made, tried to climb from 2 of them to saddles, and drove the bonds from 10 other starts, and found 12 paths, repeats included. The choices were of these sorts: with Cl pulled along the terrace; with Cl pulled off the terrace. 3 of the lowest paths were then tried in DFT. The record gives the lowest, preferring those without side reactions. Each saddle has a negative curvature in DFT, and was followed down on both sides. A lower path, or another reaction altogether, may exist. Beside those counts, a second search from 22 new starts, with another learned potential, offered DFT one further path. Lastly, a learned potential tried 233 hops, turns and uptakes, in search of a lower route, with any minima that the terrace's symmetry or an exchange of like atoms relates taken as one. DFT sized 1 route, by a few steps of relaxation at new minima, and across the proposed modes of new saddles.", "zero_point_terms": "They are harmonic, from the vibrations of 7 atoms at and around the reacting bonds, with all the others held.", "warnings": "The optimiser's points go through the program's interface for dynamics, which can warn of a trajectory's energy whenever the search jumps to an unrelated structure. A real change of electronic state at a given structure shows against its single point, and is then listed as a doubt."}, "known_errors": ["This sort of step hasn't been checked against measurements. In a related check of 14 measured bonds of H, O, Cl and I atoms to metals, r²SCAN+rVV10 overbound by a mean 12% (28% in the four with a halogen), where RPBE erred by 5%.", "In 25 such steps whose site and path were searched again, from other seeds and harder, the barrier moved by a mean 0.09 eV (16%). It fell by 0.1 to 0.2 eV in four, and rose by 0.1 to 0.5 eV in six. ", "Energies are electronic ones, extrapolated to no smearing, with no zero-point, thermal or entropy terms and no spin–orbit coupling. They hold for this slab and coverage, and the slab's size wasn't varied for this case.", "The adatom stands for one that a step edge, an ion or earlier etching has supplied, and the cost of making it isn't included. Real metals often etch through a thicker reacted layer, or as dimers and trimers, which weren't calculated."], "doubts": ["The leaving molecule has an open shell, for which semilocal DFT without spin–orbit coupling is less sure. That bears only on the energies to the gas."], "reacting_bonds": {"mechanism_searched": "The adatom binds one more Cl, which may also stay bound to the terrace. The path ends at the adsorbed NbCl₂, if that has a minimum, and the desorption is then given only as an energy.", "bonds_to_form": ["Nb65–Cl67"], "bonds_free_to_break_or_stay": ["Nb61–Cl67", "Nb50–Cl67"]}, "outcome": "One saddle was found on the path. The step's largest rise is from the surface before the step to the products apart. At the path's end the new ligand is on 3 terrace atoms.", "values": [{"quantity": "barrier", "definition": "The energy of the saddle less that of the surface before the step.", "eV": {"r²SCAN+rVV10": 0.5, "rev-vdW-DF2": 0.43, "RPBE": 0.38}, "agreement": "The slab's 2 methods with dispersion span 0.07 eV, or 14% of r²SCAN+rVV10's value.", "zero_point_term_to_add_eV": {"r²SCAN+rVV10": -0.01}}, {"quantity": "reverse barrier", "definition": "The energy of the saddle less that of the path's end.", "eV": {"r²SCAN+rVV10": 0.4, "rev-vdW-DF2": 0.37, "RPBE": 0.32}, "agreement": "The slab's 2 methods with dispersion span 0.03 eV, or 8% of r²SCAN+rVV10's value.", "zero_point_term_to_add_eV": {"r²SCAN+rVV10": -0.01}}, {"quantity": "largest rise", "definition": "Each method's own largest rise from one state to a later one, between the reactants and the products, among the states that it calculated. In r²SCAN+rVV10 it's from the surface before the step to the products apart.", "eV": {"r²SCAN+rVV10": 5.56, "rev-vdW-DF2": 5.48, "RPBE": 3.95}, "agreement": "The slab's 2 methods with dispersion span 0.08 eV, or 1% of r²SCAN+rVV10's value.", "zero_point_term_to_add_eV": {"r²SCAN+rVV10": -0.05}}, {"quantity": "reaction energy", "definition": "The energy of the products apart less that of the surface before the step. It's negative where the step releases energy. The surface after was relaxed from this path's end, and may not be in its lowest form.", "eV": {"r²SCAN+rVV10": 5.56, "rev-vdW-DF2": 5.48, "RPBE": 3.95}, "agreement": "The slab's 2 methods with dispersion agree on the sign, and span 0.08 eV, or 1% of r²SCAN+rVV10's value. RPBE, without dispersion, has the same sign as r²SCAN+rVV10.", "zero_point_term_to_add_eV": {"r²SCAN+rVV10": -0.05}}, {"quantity": "reaction energy before anything leaves", "definition": "The energy of the path's end less that of the surface before the step. The path's end may not be the adsorbed product's lowest form.", "eV": {"r²SCAN+rVV10": 0.1, "rev-vdW-DF2": 0.06, "RPBE": 0.06}, "agreement": "The slab's 2 methods with dispersion agree on the sign, and span 0.04 eV. RPBE, without dispersion, has the same sign as r²SCAN+rVV10.", "zero_point_term_to_add_eV": {"r²SCAN+rVV10": 0.0}}, {"quantity": "desorption energy of what leaves", "definition": "The energy of the products apart less that of the path's end. It includes the surface's relaxation afterwards, and no barrier to it was searched for. The path's end may not be the adsorbed product's lowest form.", "eV": {"r²SCAN+rVV10": 5.46, "rev-vdW-DF2": 5.42, "RPBE": 3.88}, "agreement": "The slab's 2 methods with dispersion agree on the sign, and span 0.04 eV, or 1% of r²SCAN+rVV10's value. RPBE, without dispersion, has the same sign as r²SCAN+rVV10.", "zero_point_term_to_add_eV": {"r²SCAN+rVV10": -0.05}}], "rate_constants": {"about": "log₁₀ of rates in s⁻¹ over one saddle at one site, by harmonic transition-state theory. Each takes its method's energies, and r²SCAN+rVV10's quantum vibrations of the atoms that the zero-point terms cover, with those under 50 cm⁻¹ raised to that. The spread is that of the methods with dispersion. It isn't the whole error, since tunnelling, other paths, anharmonic motion and the other atoms' entropy are left out. None is given where a barrier is too low for the theory, or from a molecule that the method binds by under 3kT. They haven't been checked against measurements, and aren't rates of growth or etching.", "tables": [{"of": "From the surface before the step over the saddle. The products lie above this saddle, so the whole step can be far slower.", "rates": [{"celsius": 25, "log10_per_second": {"r²SCAN+rVV10": 4.4, "rev-vdW-DF2": 5.4, "RPBE": 6.4}, "spread_in_decades": 1.0}, {"celsius": 250, "log10_per_second": {"r²SCAN+rVV10": 8.0, "rev-vdW-DF2": 8.6, "RPBE": 9.1}, "spread_in_decades": 0.6}, {"celsius": 600, "log10_per_second": {"r²SCAN+rVV10": 9.9, "rev-vdW-DF2": 10.3, "RPBE": 10.6}, "spread_in_decades": 0.4}]}, {"of": "Backwards from the path's end over the saddle.", "rates": [{"celsius": 25, "log10_per_second": {"r²SCAN+rVV10": 6.1, "rev-vdW-DF2": 6.5, "RPBE": 7.4}, "spread_in_decades": 0.4}, {"celsius": 250, "log10_per_second": {"r²SCAN+rVV10": 9.0, "rev-vdW-DF2": 9.2, "RPBE": 9.7}, "spread_in_decades": 0.2}, {"celsius": 600, "log10_per_second": {"r²SCAN+rVV10": 10.5, "rev-vdW-DF2": 10.6, "RPBE": 10.9}, "spread_in_decades": 0.1}]}]}, "notes": ["A separate search found no form of the adsorbed product that lies more than 0.05 eV below the path's end in r²SCAN+rVV10.", "In rev-vdW-DF2 the atoms' moments differ much from r²SCAN+rVV10's in the surface before the step and the saddle.", "In RPBE the atoms' moments differ much from r²SCAN+rVV10's in the surface before the step and the saddle."], "states": {"about": "All of these are r²SCAN+rVV10's, unless a key names another method. An atom's number is its place in the cell, and a bonded neighbour is any atom within about 1.3 times the sum of the covalent radii, which at a saddle can be a mere contact. Energies count from the surface before the step, with any arriving gas far away. An imaginary wavenumber is from DFT's curvature along a direction that the optimiser's model gave, so its size is a lower limit. Atoms' moments are Hirshfeld's. Where a molecule has no bound empty level, its LUMO is a state of its box. A d band's centre is taken from 10 eV below the Fermi level to 5 eV above. The dipole is the whole cell's, and is positive where its positive end is on top.", "in_order": [{"state": "the surface before the step", "is": "a minimum", "energy_eV": 0.0, "lengths_Å": {"Nb65–Cl67": 4.38, "Nb61–Cl67": 2.54, "Nb50–Cl67": 2.53}, "bonded_neighbours_Å": {"Nb50": "Cl67 2.53, 10 Nb at 2.65 to 3.49", "Nb61": "Cl67 2.54, 10 Nb at 2.69 to 3.49", "Nb65": "Nb52 2.44, Nb53 2.64, Nb49 2.82, Nb56 3.12, Cl66 2.65", "Cl67": "Nb50 2.53, Nb61 2.54, Nb49 2.75"}, "bader_charges_e": {"Nb50": 0.1, "Nb61": 0.09, "Nb65": 0.12, "Cl67": -0.74}, "moments_muB": {"cell": 0.53, "Nb50": -0.01, "Nb61": -0.01, "Nb65": 0.72, "Cl67": 0.0}, "work_function_eV": 4.1, "d_band_centres_from_the_fermi_level_eV": {"Nb50": 0.59, "Nb61": 0.61, "Nb65": 0.55}, "dipole_e_Å": 0.41}, {"state": "the path's start", "is": "a minimum", "energy_eV": 0.0, "lengths_Å": {"Nb65–Cl67": 4.36, "Nb61–Cl67": 2.54, "Nb50–Cl67": 2.53}}, {"state": "the saddle", "is": "a saddle", "energy_eV": 0.5, "lengths_Å": {"Nb65–Cl67": 3.47, "Nb61–Cl67": 2.53, "Nb50–Cl67": 3.52}, "angles_deg": {"Nb61–Cl67–Nb65": 119, "Nb50–Cl67–Nb65": 100}, "imaginary_wavenumber_per_cm": 94, "bonded_neighbours_Å": {"Nb50": "10 Nb at 2.62 to 3.38", "Nb61": "Cl67 2.53, 10 Nb at 2.69 to 3.38", "Nb65": "Nb52 2.46, Nb53 2.65, Nb49 2.78, Nb56 3.19, Cl66 2.63", "Cl67": "Nb61 2.53, Nb49 2.56"}, "bader_charges_e": {"Nb50": -0.08, "Nb61": 0.16, "Nb65": 0.22, "Cl67": -0.74}, "moments_muB": {"cell": 0.63, "Nb50": -0.01, "Nb61": 0.0, "Nb65": 0.76, "Cl67": 0.01}, "work_function_eV": 4.14, "dipole_e_Å": 0.39}, {"state": "the path's end", "is": "a minimum", "energy_eV": 0.1, "lengths_Å": {"Nb65–Cl67": 2.67, "Nb61–Cl67": 2.8, "Nb50–Cl67": 4.31}, "bonded_neighbours_Å": {"Nb50": "10 Nb at 2.62 to 3.35", "Nb61": "10 Nb at 2.74 to 3.35, Cl67 2.80", "Nb65": "Nb52 2.45, Nb53 2.74, Nb49 2.74, Nb56 3.39, Cl66 2.57, Cl67 2.67", "Cl67": "Nb49 2.62, Nb64 2.66, Nb65 2.67, Nb61 2.80"}, "bader_charges_e": {"Nb50": -0.13, "Nb61": 0.04, "Nb65": 0.41, "Cl67": -0.77}, "moments_muB": {"cell": 0.37, "Nb50": -0.01, "Nb61": 0.0, "Nb65": 0.48, "Cl67": 0.01}, "work_function_eV": 4.14, "dipole_e_Å": 0.39, "other_bonds_since_the_reactants": "Nb64–Cl67 formed"}, {"state": "the surface after the step", "is": "a minimum", "bonded_neighbours_Å": {"Nb50": "10 Nb at 2.77 to 3.29", "Nb61": "10 Nb at 2.77 to 3.29"}, "bader_charges_e": {"Nb50": -0.11, "Nb61": -0.11}, "work_function_eV": 4.67, "dipole_e_Å": 0.04}, {"state": "the leaving gas", "is": "a molecule of NbCl₂", "lengths_Å": {"Nb65–Cl67": 2.3}, "bonded_neighbours_Å": {"Nb65": "Cl66 2.30, Cl67 2.30", "Cl67": "Nb65 2.30"}, "bader_charges_e": {"Nb65": 1.24, "Cl67": -0.62}, "moments_muB": {"molecule": 3.0, "Nb65": 2.97}, "homo_lumo_gap_eV": {"r²SCAN+rVV10": 1.61}}]}, "structures": {"about": "Positions in Å of the reacting groups and the atoms that hold them, with the vacuum along +z. The minima and saddles are r²SCAN+rVV10's. The slab is periodic in its plane, so two bonded atoms may be printed a cell apart.", "the path's start": "Nb49 3.79 5.38 13.04; Nb50 2.83 8.21 12.96; Nb52 4.75 2.62 12.76; Nb53 6.61 5.38 12.90; Nb56 7.69 2.57 12.98; Nb57 9.56 5.39 12.95; Nb61 0.83 5.35 12.96; Nb64 1.87 2.71 12.92; Nb65 5.46 3.87 14.74; Cl66 8.06 4.32 14.88; Cl67 2.07 6.62 14.78", "the saddle": "Nb49 3.87 5.41 13.00; Nb50 2.74 8.19 12.93; Nb52 4.78 2.62 12.76; Nb53 6.63 5.38 12.90; Nb56 7.71 2.56 12.98; Nb57 9.52 5.40 12.96; Nb61 0.80 5.43 12.99; Nb64 1.89 2.67 12.95; Nb65 5.43 3.92 14.75; Cl66 8.04 4.28 14.90; Cl67 2.31 5.40 15.02", "the path's end": "Nb49 3.78 5.48 12.93; Nb50 2.75 8.18 12.91; Nb52 4.75 2.61 12.71; Nb53 6.54 5.39 12.91; Nb56 7.69 2.55 12.99; Nb57 9.50 5.38 12.97; Nb61 0.83 5.44 12.97; Nb64 1.90 2.66 13.03; Nb65 5.13 3.93 14.74; Cl66 7.68 4.21 14.98; Cl67 2.51 4.39 14.95"}, "run_times": ["search for an adatom's site with the learned potential PET-MAD and D3(BJ), 2 runs (67 atoms): 457 to 505 s each on 16 vCPUs (AMD EPYC).", "r²SCAN+rVV10 relaxation, with the learned potential PET-MAD choosing the steps, 4 runs (64 to 67 atoms): 209 to 308 s each on 16 vCPUs (AMD EPYC).", "r²SCAN+rVV10 single point, with a search for lower electronic states, 4 runs (64 to 67 atoms): 966 to 1,509 s each on 16 vCPUs (AMD EPYC).", "r²SCAN+rVV10 relaxations of a molecule in the DFT code, from several shapes and spins (3 atoms): 1,484 s on 8 vCPUs (AMD EPYC).", "search for the step's paths with the learned potential PET-MAD and D3(BJ) (67 atoms): 301 s on 16 vCPUs (AMD EPYC).", "starts for a second search with the learned potential PET-MAD and D3(BJ) (67 atoms): 118 s on 8 vCPUs (Intel Xeon).", "searches for saddles and their ends with a learned potential, and not DFT, 6 runs (67 atoms): 13 to 91 s each on one shared H100.", "single points on a second search's paths with the learned potential PET-MAD and D3(BJ) (67 atoms): 34 s on 4 vCPUs (AMD EPYC).", "r²SCAN+rVV10 relaxation, with the learned potential PET-MAD choosing the steps, 5 runs (67 atoms): 494 to 813 s each on 32 vCPUs (AMD EPYC, AMD EPYC 9755, Intel Xeon).", "r²SCAN+rVV10 single point, with a search for lower electronic states, 7 runs (67 atoms): 279 to 568 s each on 32 vCPUs (AMD EPYC, Intel Xeon).", "r²SCAN+rVV10 search for saddles and their ends in the DFT code, with the learned potential PET-MAD choosing the steps (67 atoms): 4,007 s on 32 vCPUs (AMD EPYC).", "r²SCAN+rVV10 relaxation of a molecule in the DFT code, with the learned potential PET-MAD choosing the steps, 2 runs (3 atoms): 77 to 146 s each on 8 vCPUs (Intel Xeon).", "r²SCAN+rVV10 single point of a molecule in the DFT code, with a search for lower electronic states, 2 runs (3 atoms): 42 to 47 s each on 8 vCPUs (AMD EPYC, Intel Xeon).", "rev-vdW-DF2 single point of a molecule in the DFT code, with a search for lower electronic states (3 atoms): 28 s on 8 vCPUs (AMD EPYC).", "RPBE single point of a molecule in the DFT code, with a search for lower electronic states (3 atoms): 17 s on 8 vCPUs (AMD EPYC).", "rev-vdW-DF2 single point, with a search for lower electronic states, 2 runs (67 atoms): 131 to 170 s each on 32 vCPUs (AMD EPYC).", "RPBE single point, with a search for lower electronic states, 2 runs (67 atoms): 107 to 170 s each on 32 vCPUs (AMD EPYC).", "rev-vdW-DF2 single points on 3 structures in the DFT code, with a search for lower electronic states (67 atoms): 881 s on 32 vCPUs (Intel Xeon).", "RPBE single points on 3 structures in the DFT code, with a search for lower electronic states (67 atoms): 459 s on 32 vCPUs (AMD EPYC).", "r²SCAN+rVV10 force constants by finite differences in the DFT code (64 atoms): 574 s on 16 vCPUs (AMD EPYC).", "r²SCAN+rVV10 force constants by finite differences in the DFT code, 3 runs (67 atoms): 1,506 to 2,755 s each on 32 vCPUs (AMD EPYC).", "r²SCAN+rVV10 force constants by finite differences in the DFT code (3 atoms): 131 s on 8 vCPUs (AMD EPYC).", "relaxations with a learned potential, and not DFT (67 atoms): 1 s on one shared H100.", "r²SCAN+rVV10 rough relaxation of a proposed saddle across its mode in the DFT code, with the learned potential PET-MAD choosing the steps, 2 runs (67 atoms): 596 to 948 s each on 32 vCPUs (AMD EPYC 9755, Intel Xeon 6975P-C).", "r²SCAN+rVV10 rough relaxation of a proposed minimum in the DFT code, with the learned potential PET-MAD choosing the steps (67 atoms): 591 s on 32 vCPUs (AMD EPYC 9755)."]}